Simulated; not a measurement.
{"formula": "MnRh2IrO8", "space_group": "Cmmm", "property": "electric field gradients and quadrupole couplings", "method": {"name": "r²SCAN+U (U = 1.7 eV on Mn)", "program": "dft", "known_error": "These runs use the DFT code's usual PAW data, as the ground state did."}, "notes": ["The gradients are for atoms at rest. Vzz is the tensor's principal value of largest size. A coupling is the size of eQVzz/h, for the isotope's tabulated quadrupole moment Q (Stone, IAEA, INDC(NDS)-0833, 2021). A site's number counts its element's sites in the structure's order.", "Spin–orbit coupling is left out, which can move the gradients at and beside Ir. In our tests it moved some heavy elements' by next to nothing, and Bi's in Bi₂Se₃ by over half.", "The gradients are those of the magnetic state, whose order, uneven filling of the orbitals or slight distortion can give a site a gradient or an asymmetry that the structure's symmetry forbids. Where it makes a site's atoms differ, the largest is given. An NQR line leaves out the hyperfine field of that order, which would split it.", "The gradient at Ir depends on how its open d shell is filled, which spin–orbit coupling, left out here, can change. In our tests on four salts of Fe with nearly degenerate d orbitals, the splittings were mostly 1.6 to 3 times too large.", "The remaining notes are on the crystal's structure and ground state.", "r²SCAN+U can choose the wrong magnetic order, or give one to a crystal that really has none."], "caution": "Some of these results are doubtful; see the notes after them.", "structure": {"cell": {"a": 6.317, "b": 6.342, "c": 6.104}, "sites": [["Mn", "2a", 0, 0, 0], ["Rh", "4l", 0, 0.5, 0.247], ["Ir", "2d", 0, 0, 0.5], ["O", "4g", 0.3004, 0, 0], ["O", "4h", 0.3023, 0, 0.5], ["O", "8n", 0, 0.1896, 0.2432]], "relaxed_in": "r²SCAN+U (U = 1.7 eV on Mn)", "starting_structure": "a calculated one from the Alexandria database"}, "values": {"sites": {"Mn": {"Vzz_1e21_V_per_m2": -4.73, "asymmetry": 0.76, "isotope": "55Mn", "quadrupole_coupling_size_MHz": 37.8, "highest_NQR_line_MHz": 10.4}, "Rh": {"Vzz_1e21_V_per_m2": -5.46, "asymmetry": 0.31}, "Ir": {"Vzz_1e21_V_per_m2": -19.8, "asymmetry": 0.68, "Vzz_axis": "along c", "isotope": "191Ir", "quadrupole_coupling_size_MHz": 390, "highest_NQR_line_MHz": 210}, "O1": {"Vzz_1e21_V_per_m2": -11.1, "asymmetry": 0.17, "isotope": "17O", "quadrupole_coupling_size_MHz": 6.85, "highest_NQR_line_MHz": 2.04}, "O2": {"Vzz_1e21_V_per_m2": -6.6, "asymmetry": 0.51, "isotope": "17O", "quadrupole_coupling_size_MHz": 4.09, "highest_NQR_line_MHz": 1.17}, "O3": {"Vzz_1e21_V_per_m2": -9.9, "asymmetry": 0.31, "isotope": "17O", "quadrupole_coupling_size_MHz": 6.13, "highest_NQR_line_MHz": 1.8}}}, "ground_state": {"method": "r²SCAN+U", "program": "dft", "energy_above_hull_meV_per_atom": 20, "magnetic_order": "ferrimagnetic"}, "notes_on_the_results": {"notes": ["By Löwdin's projections in the DFT code, Ir's d orbitals hold 6.87 electrons, and dxy + dx²−y² − (dxz + dyz)/2 − dz² is −0.10, with z along the axis of Vzz. These counts move charge from anions to cations, so they compare only between sites with like neighbours, and to about 0.03 electron. A positive imbalance makes Vzz more positive, but uneven p orbitals, which aren't counted, often outweigh it.", "The gradient at Ir is less sure than the known error says.", "At Mn, Rh, O1, O2 and O3, a coarser mesh of k-points may change the gradient by up to a quarter, or by 0.04 × 10²¹ V/m² where it is small.", "The remaining notes are on the crystal's structure and ground state.", "The electrons with a U may settle in several states, and this is the lowest that a search found in this cell.", "The crystal comes out as a metal with its U, which suits insulators: a U favours moments, and an order of charges or orbitals that would open a gap can be missed."]}, "run_times": {"this_property": ["r²SCAN+U single point with electric field gradients (12 atoms, 1,536 k-points, spin-polarised): 67 s on 16 vCPUs (Intel Xeon).", "r²SCAN+U single point with electric field gradients on a coarser k-mesh as a check (12 atoms, 720 k-points, spin-polarised): 81 s on 4 vCPUs (Intel Xeon).", "r²SCAN+U single point (12 atoms, 720 k-points, spin-polarised): 35 s on 16 vCPUs (AMD EPYC).", "Together these used 33 vCPU-minutes."]}}